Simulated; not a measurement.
{"material": "A free film of β (C2/m) Ga2O3 with (001) faces, 6 layers of cations thick, at +2% biaxial strain, bare", "series": ["A free film of β (C2/m) Ga2O3 with (001) faces, 6 layers of cations thick, bare. What changes is the strain."], "method": "Plane-wave PAW DFT in VASP 6.6.1, with static nuclei and a 600 eV cutoff, on a neutral periodic film of Ga12O18 with 14 Å of vacuum and a dipole correction. It was cut from the crystal's r²SCAN+rVV10 structure (indexed on a cell of 12.246, 3.042 and 5.813 Å at 90.0°, 103.8° and 90.0°), with a face of 3.103 × 6.435 Å at 76.0°. Energies are on a 3×3 k-mesh that is shifted off Γ. Levels are on a 6×4 one with Γ, which can miss a band's edge, and so are HSE06's energies, as differences from r²SCAN+rVV10's. One-shot HSE06 is HSE06's energy and levels on r²SCAN+rVV10's orbitals, without self-consistency. There is no vibrational energy, substrate or electrode. The learned potential PET-MAD, with an electrostatic term of ours, relaxed 283 arrangements of a face on 2 cuts of the crystal, with the inside held, and then 30 whole films. It also relaxed 16 starts made from the forms that like films take at another thickness or strain, in a smaller cell or in a like compound. With steps from PET-MAD, r²SCAN+rVV10 relaxed 3 structures, and this is the lowest that keeps the phase. The others ended +0.55 and +1.26 eV from it. No larger cell was searched, and no other phase unless this film or a like one fell into it. Every atom was free, with no symmetry. The other functionals' values are single points on that structure and on its crystal's. By our own marks, a film keeps its phase if at most a twentieth of its middle layers' bonds break, as few are new, and as vectors they lie within 0.35 Å of the crystal's on average. A bond that moves by over 1.2 Å counts as broken.", "known_errors": ["r²SCAN+rVV10's bare surface energies, as means over Wulff shapes, against 17 measured on oxides, nearly all by calorimetry on powders: 28% off on average (our mark is 25%), and 7 are too large in size; the changes between them are 79% off (mark 50%), and 37 of 49 go the right way. This missed our marks. The measurements disagree too: monoclinic ZrO2 has 3.45 J/m² by its heat of solution (Radha et al., 2009), and 1.93 by that of adsorbing water (Drazin and Castro, 2015).", "r²SCAN+rVV10's shifts of the outer atoms, against 18 from diffraction on TiO2, Al2O3, MgO and ZnO: 64% off on average (our mark is 40%), and 12 are too large in size; 16 of 18 have the right sign. This missed our marks.", "The crystals' ionisation energies in HSE06, one-shot or self-consistent, against 9 from photoemission on oxides and GaN: 7% off on average (our mark is 10%), and 3 are too large in size; the changes between them are 71% off (mark 50%), and 24 of 27 go the right way. This missed our marks.", "A search with twice the effort, from another seed, found a lower form, by over 0.02 J/m², in 0 of 40 bare films that keep their phase. The largest gain was 0.00 J/m², or 0% of their mean surface energy.", "The records give the forms so found, but a film with no such start may have missed as much.", "In PBEsol, Quantum ESPRESSO's energies for each area differ from VASP's by 1.1% on average, in 82 of our bare films.", "On average over the 11 of our bare Ga2O3 films that had both, one-shot HSE06 differs from self-consistent HSE06 by 0.3% in the energy for each area, +0.09 eV (+1.2%) in the ionisation energy and +0.02 eV (+0.5%) in the gap."], "thickness_at_the_crystal's_density_nm": 1.67, "r²SCAN+rVV10_phase": "Of the 28 bonds that its middle has as cut, it has broken 0, and it has made 0 new. As vectors they lie 0.06 Å from the crystal's. The coordination there is 4.9. So it keeps its phase.", "energies": {"about": "The film's energy over that of its crystal under the same strain, for the area of its two faces, so it's their mean.", "surface_energy_J_per_m2": {"r²SCAN+rVV10": 1.538, "r²SCAN": 1.314, "PBEsol": 1.201, "LDA": 1.409, "one-shot HSE06": 1.131, "spread_as_percent_of_the_main_value": 26}, "the_compound's_usual_phase": "β (C2/m)", "the_film's_energy_over_that_phase's_crystal_meV_per_cation": {"r²SCAN+rVV10": 335.1, "r²SCAN": 282.4, "PBEsol": 258.4, "LDA": 323.4, "one-shot HSE06": 247.5}, "its_own_crystal's_part_of_that_meV_per_cation": {"r²SCAN+rVV10": 25.0, "r²SCAN": 17.5, "PBEsol": 16.3, "LDA": 39.4, "one-shot HSE06": 19.5}}, "r²SCAN+rVV10_stress": {"about": "The film's stress beyond its crystal's, as the mean of its two faces. It's positive where a face would shrink, and x is along the cell's first axis.", "surface_stress_N_per_m": {"xx": -3.61, "yy": 4.01, "xy": -0.01}, "the_crystal's_own_GPa": {"xx": 8.29, "yy": 5.57, "xy": 0.0}}, "levels_eV": {"the_top's_vacuum_over_the_bottom's": {"r²SCAN+rVV10": -0.01, "r²SCAN": -0.01, "PBEsol": -0.01, "LDA": -0.01}, "about_the_edges": "Against the vacuum beside each face. The film's own edges are its last filled and first empty levels, wherever in the film they lie. The crystal's edges are those of the bulk, placed by the mean potential at the middle layers' cations, so they leave out surface states and confinement.", "the_film's_own_edges": {"r²SCAN+rVV10": {"top": {"ionisation_energy": 7.0, "electron_affinity": 5.54}, "bottom": {"ionisation_energy": 7.01, "electron_affinity": 5.55}, "gap": 1.46}, "one-shot HSE06": {"top": {"ionisation_energy": 7.87, "electron_affinity": 5.25}, "bottom": {"ionisation_energy": 7.88, "electron_affinity": 5.25}, "gap": 2.63}}, "the_crystal's_edges": {"r²SCAN+rVV10": {"top": {"ionisation_energy": 8.28, "electron_affinity": 5.65}, "bottom": {"ionisation_energy": 8.29, "electron_affinity": 5.65}, "gap": 2.64}, "one-shot HSE06": {"top": {"ionisation_energy": 9.12, "electron_affinity": 5.32}, "bottom": {"ionisation_energy": 9.12, "electron_affinity": 5.33}, "gap": 3.8}}}, "r²SCAN+rVV10_structure": {"about": "Coordinations are Hoppe's effective ones, with their weighted bond lengths. An anion's charge is Bader's, with its hydrogens'. A face's anions are those down to 1.2 Å under its outer layer of cations.", "space_group_within_0.05_A": "C2/m", "its_cut_leaves_two_like_faces": true, "the_crystal": {"coordination": 4.9, "bond_A": 1.945, "bader_charge_e": 1.95, "anions": ["4 O on 3 cations at 1.91 Å, -1.30 e", "2 O on 4 cations at 2.03 Å, -1.30 e"]}, "layers_of_cations_from_the_top": {"coordination": [3.9, 4.8, 4.9, 4.9, 4.8, 3.9], "bond_A": [1.879, 1.93, 1.945, 1.945, 1.93, 1.879], "bader_charge_e": [1.9, 1.95, 1.94, 1.94, 1.95, 1.9]}, "spacings_between_them_A": [2.923, 2.625, 2.91, 2.625, 2.923], "their_changes_from_the_crystal's_percent": [0.1, -1.3, -0.3, -1.3, 0.1], "each_face's_anions_and_any_foreign_ones_inside": {"top": ["1 O on 2 cations at 1.81 Å, -1.21 e", "2 O on 3 cations at 1.90 Å, -1.29 e"], "bottom": ["1 O on 2 cations at 1.81 Å, -1.21 e", "2 O on 3 cations at 1.90 Å, -1.29 e"]}, "cell_A": [[3.103, 0.0, 0.0], [1.551, 6.246, 0.0], [0.0, 0.0, 29.7]], "fractional_positions": {"O": "0.9800 0.0413 0.7651; 0.6959 0.6089 0.7459; 0.3564 0.2877 0.7018; 0.0758 0.8485 0.6717; 0.7432 0.5136 0.6361; 0.4398 0.1200 0.6059; 0.1033 0.7927 0.5823; 0.7973 0.4039 0.5484; 0.4784 0.0429 0.5193; 0.1769 0.6459 0.4807; 0.8579 0.2848 0.4516; 0.5522 0.8961 0.4177; 0.2158 0.5688 0.3941; 0.9127 0.1751 0.3639; 0.5800 0.8402 0.3283; 0.2995 0.4009 0.2982; 0.9600 0.0796 0.2541; 0.6762 0.6472 0.2349", "Ga": "0.8525 0.2954 0.7364; 0.1065 0.7876 0.7352; 0.3192 0.3615 0.6423; 0.5881 0.8237 0.6324; 0.9550 0.0895 0.5576; 0.2159 0.5667 0.5404; 0.4394 0.1221 0.4596; 0.7003 0.5993 0.4424; 0.0677 0.8650 0.3676; 0.3367 0.3272 0.3577; 0.5494 0.9009 0.2648; 0.8034 0.3931 0.2636"}}, "notes_on_the_results": {"doubts": ["It lies on another cut of the crystal than the one that breaks the fewest bonds, on which it ended higher or left its phase. Like films may lie on either cut, and a difference between them can be mainly due to that."]}, "run_times": ["a crystal's r²SCAN+rVV10 relaxation in VASP, with steps from PET-MAD, 2 runs (10 atoms): 616 to 1,114 s each on 16 vCPUs (AMD EPYC).", "a search of the faces with the learned potential PET-MAD, 3 runs (30 atoms): 93 to 199 s each on 16 vCPUs (AMD EPYC).", "a film's r²SCAN+rVV10 relaxation in VASP, with steps from PET-MAD, 3 runs (30 atoms): 303 to 854 s each on 16 vCPUs (AMD EPYC, Intel Xeon).", "relaxations with the learned potential PET-MAD, 4 runs (30 atoms): 17 to 36 s each on 8 vCPUs (AMD EPYC, Intel Xeon).", "a film's single points in VASP, in r²SCAN+rVV10, r²SCAN, PBEsol and the LDA, with Bader's charges by critic2 (30 atoms): 1,019 s on 16 vCPUs (Intel Xeon).", "a film's one-shot HSE06 single point in VASP, after one in r²SCAN+rVV10 (30 atoms): 1,675 s on 16 vCPUs (Intel Xeon).", "a crystal's single points in VASP, in r²SCAN+rVV10, r²SCAN, PBEsol and the LDA, with Bader's charges by critic2, 2 runs (10 atoms): 252 to 301 s each on 8 vCPUs (AMD EPYC).", "a crystal's one-shot HSE06 single point in VASP, after one in r²SCAN+rVV10, 3 runs (10 atoms): 363 to 464 s each on 16 vCPUs (AMD EPYC, Intel Xeon).", "a crystal's single points in VASP, in r²SCAN+rVV10, r²SCAN, PBEsol and the LDA, with Bader's charges by critic2 (10 atoms): 281 s on 16 vCPUs (Intel Xeon)."]}